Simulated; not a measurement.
{"formula": "CaNi2Ir3", "space_group": "P6/mmm", "property": "orbital make-up of the electronic states", "method": {"name": "r²SCAN, with Löwdin's projections of the states", "program": "our DFT code", "known_error": "In our tests on 61 crystals, our DFT code and VASP agreed within 0.05 eV on a centre and 1 point on a share nine times in ten, but another choice of orbitals often changes a share by 10 to 60% of itself, and typically moves a centre by 0.1 eV, or by 0.3 for an early metal's d and 0.7 for a metal's p."}, "notes": ["Our DFT code projects the states on free atoms' orbitals, made orthogonal by Löwdin's method, and our own script averages over energy, so counts and shares are approximate.", "A shell's centre is the mean energy of the middle 80% of its filled states, over all its element's atoms, and its marks are the means around their 10% and 90% points. Its count includes its share of the bonds, so a formally empty shell has one too.", "Energies are from the Fermi level, and states are counted down to −12 eV. A shell may have gaps between its marks, so its centre is a mean and needn't be a level. Weight in a distant band can pull a mark far out, and the centre too.", "Densities of states are of both spins, and are converged to about 5%, except beside narrow peaks and in dips. Those at the Fermi level are averaged over about 0.1 eV, so beside a steep edge they take in its tail.", "The rest of the states lies in shells that aren't named, such as most elements' outer s, or in no orbital, as between the atoms. Most metals' empty p shells aren't projected on, so their neighbours' counts and shares take in part of that weight.", "The empty d shell of Ca is projected on for the shares, and not for the counts.", "The d shell of Ca is wide enough to take in part of the neighbours' states, so its weight at the Fermi level can be too high.", "These states are calculated without spin–orbit coupling, which would split Ir 5d."], "structure": {"cell": {"a": 5.199, "c": 4.021}, "sites": [["Ca", "1a", 0, 0, 0], ["Ni", "2c", "1/3", "2/3", 0], ["Ir", "3g", 0.5, 0, 0.5]], "relaxed_in": "r²SCAN", "starting_structure": "a calculated one from the Alexandria database"}, "values": {"filled_shells": {"Ni 3d": {"electrons_per_atom": 8.8, "centre_eV": -1.84, "lower_mark_eV": -4.0, "upper_mark_eV": -0.6}, "Ir 5d": {"electrons_per_atom": 8.0, "centre_eV": -3.09, "lower_mark_eV": -5.5, "upper_mark_eV": -0.5}}, "states_at_the_fermi_level_per_eV_per_atom": 0.88, "mean_states_per_eV_per_atom_in_ranges_from_the_fermi_level": {"−1.5 to 0 eV": 1.7, "−0.3 to 0 eV": 1.04, "0 to 0.3 eV": 0.81, "0 to 1.5 eV": 0.65}, "shares_at_the_fermi_level_percent": {"Ir 5d": 60, "Ni 3d": 30, "Ca 3d": 2, "the rest": 8}, "states_at_the_fermi_level_per_eV_per_atom_of_its_element": {"Ca 3d": 0.11, "Ni 3d": 0.8, "Ir 5d": 1.06}}, "ground_state": {"method": "r²SCAN", "program": "our DFT code", "energy_above_hull_meV_per_atom": 71, "magnetic_order": "none"}, "notes_on_the_results": {"notes": ["Within 1.5 eV of the Fermi level the density of states, per eV and atom and averaged over about 0.1 eV, is highest (2.79) at −1.00 eV. It stays above half of that from −1.28 to −0.33 eV. Within 1.5 eV of the Fermi level it is lowest (0.46) at +1.45 eV."]}, "run_times": {"this_property": ["Our DFT code, r²SCAN single point with density of states, 2 runs (6 atoms, 576 k-points, 3,600-point k-mesh for the density of states): 19 s each on 4 vCPUs (AMD EPYC).", "Of these, the runs added for the analysis of the shells (methods run: r²SCAN) used 76 vCPU-seconds.", "Of these, the runs added for the analysis of the Fermi level (methods run: r²SCAN) used 76 vCPU-seconds.", "A calculation may also rest on runs that weren't added for it."]}}